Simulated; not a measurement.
{"formula": "CoTiTe2", "space_group": "Cmce", "property": "relaxed structure and formation energy", "method": {"name": "r²SCAN+rVV10", "program": "dft", "known_error": "On layered crystals in our tests, it missed measured formation enthalpies by 0.08 eV per atom and volumes by 1.9% on average. Its competing phases and elements may have used any of our builds. Put on one zero, their energies agreed within 0.13 meV per atom in nine of ten, but about one magnetic run in fifty ended in another state."}, "notes": ["A learned potential took the relaxation's first steps, and DFT finished it. No distortion of lower symmetry was looked for, except any that an order of spins or orbitals brings, so the crystal may be unstable against one.", "The values with spin–orbit coupling rest on a further run, with no atom moved and the spins started along c. All the others leave it out.", "The hull is built from a list of measured and predicted phases of these elements, in the same method. Most of those were relaxed by a learned potential and then loosely by DFT, which in a few left the potential's cell as it was.", "In our tests the cohesive energies of 22 transition metals missed by 0.4 eV per atom on average, and a compound carries its elements' errors in proportion.", "The states at the Fermi level are averaged over about 0.1 eV.", "A label such as Te1 counts that element's sites, in the structure's order.", "r²SCAN+rVV10 can give a metal moments that are too large, or that the real one lacks, and can choose the wrong order.", "r²SCAN puts the magnetic metals Cr, Fe and Co too low in energy beside many of their compounds, so this crystal's energy above the hull may be too high."], "caution": "Some of these results are doubtful; see the notes after them.", "structure": {"cell": {"a": 7.8, "b": 14.687, "c": 6.33}, "sites": [["Co", "8f", 0, 0.0581, 0.147], ["Ti", "8d", 0.2842, 0, 0], ["Te", "8e", 0.25, 0.158, 0.25], ["Te", "8f", 0, 0.1069, 0.7544]], "relaxed_in": "r²SCAN+rVV10", "before_relaxation": {"source": "a calculated one, made by putting other elements into a structure from the Materials Project or the Crystallography Open Database and relaxing it with the learned potential PET-OMat", "space_group": "Cmce", "cell": {"a": 7.851, "b": 15.241, "c": 6.33}, "sites": [["Co", "8f", 0, 0.0545, 0.1534], ["Ti", "8d", 0.2904, 0, 0], ["Te", "8e", 0.25, 0.151, 0.25], ["Te", "8f", 0, 0.1052, 0.7601]]}}, "values": {"formation_energy_eV_per_atom": -0.551, "energy_above_hull_meV_per_atom": 72, "cohesive_energy_eV_per_atom": 4.28, "band_gap_eV": 0.0, "states_at_fermi_level_per_eV_per_atom": 0.21, "unenhanced_sommerfeld_coefficient_mJ_per_K2_per_mol_of_atoms": 0.49, "density_g_per_cm3": 6.63, "volume_Å3_per_atom": 22.66, "magnetic_order": "ferrimagnetic", "kind_of_order_is_decided_in_this_method": false, "net_moment_μB_per_formula_unit": 0.98, "formation_energy_with_spin_orbit_eV_per_atom": -0.545, "band_gap_with_spin_orbit_eV": 0.0, "states_at_fermi_level_with_spin_orbit_per_eV_per_atom": 0.2, "dimensions_of_bonding": 2, "is_polar": false, "nearest_neighbours_Å": {"Co–Te": 2.5, "Co–Ti": 2.55}, "neighbours": {"Co": "4 Te (1 at 2.50, 2 at 2.53 and 1 at 2.59 Å), 1 Co at 2.53 Å and 4 Ti (2 at 2.55 and 2 at 2.92 Å) [CoTe₄ tetrahedron, angles 95 to 121°]", "Ti": "4 Co (2 at 2.55 and 2 at 2.92 Å), 6 Te (2 at 2.81, 2 at 2.82 and 2 at 3.13 Å) and 3 Ti (2 at 3.21 and 1 at 3.37 Å)", "Te1": "2 Co at 2.53 Å (109° apart) and 2 Ti at 2.82 Å", "Te2": "2 Co at 2.50 and 2.59 Å and 4 Ti (2 at 2.81 and 2 at 3.13 Å)"}, "lowest_mixture_of_other_formulas": [{"formula": "TiTe2", "space_group": "P-3m1", "share_of_atoms": 0.75, "formation_energy_eV_per_atom": -0.83, "structure_is_from": "the Materials Project"}, {"formula": "Co", "share_of_atoms": 0.25}], "energy_above_that_mixture_meV_per_atom": 72}, "notes_on_the_results": {"notes": ["Through its 4 Te, Co shares faces with 2 Ti, edges with 1 Co and 2 Ti, and corners with 2 Co (Co–Te–Co 109°) and 2 Ti. Through its 6 Te, Ti shares faces with 2 Co and 2 Ti, edges with 2 Co and 2 Ti, and corners with 2 Co and 4 Ti (Ti–Te–Ti 115°).", "The strongest bonds, judged by their lengths, form layers, and the shortest contact between those is Te–Te at 3.97 Å.", "The formation energy is relative to ferromagnetic fcc Co (lower in r²SCAN+rVV10 than its usual form), ω-Ti (lower in r²SCAN+rVV10 than its usual form) and trigonal Te.", "Another structure of this formula, one from our own calculations in space group P3m1, lies 47 meV per atom below the crystal. That structure has a formation energy of −0.598 eV per atom and 24.1 Å³ per atom, and is listed with 4 atoms in its primitive cell. On its own mesh of k-points, that structure's gap is 0.1 eV in r²SCAN+rVV10 (a full calculation may find another magnetic order, and a gap that differs by about 1 eV).", "The relaxed crystal is itself among the listed phases, one from OQMD.", "The magnetic order is undecided, since the lowest states are too close to rank with confidence.", "It has no gap, as the valence and conduction bands overlap, by at least 0.35 eV.", "With spin–orbit coupling it has no gap, as the valence and conduction bands, of both spins together, overlap by at least 0.26 eV. Without it there is none, as they overlap by at least 0.35 eV. The two overlaps come from different k-points, so a change in them needn't all be the coupling's."]}, "run_times": {"relaxation_and_ground_state": ["r²SCAN+rVV10 single point (16 atoms, 36 k-points, spin-polarised): 2.3 min on 4 vCPUs (Intel Xeon).", "r²SCAN+rVV10 single point, 2 runs (16 atoms, 120 k-points, spin-polarised, light settings): 26 to 42 s each on 16 vCPUs.", "r²SCAN+rVV10 relaxation, 3 runs (spin-polarised): from 53 s (16 atoms, 280 k-points, 3 steps) to 1.7 min (32 atoms, 140 k-points, 4 steps) on 16 vCPUs (Intel Xeon), summing to 3.9 min.", "r²SCAN+rVV10 single point, 21 runs (light settings): from 10 s (16 atoms, 120 k-points) to 88 s (64 atoms, 32 k-points, spin-polarised) on 16 vCPUs, summing to 12 min.", "r²SCAN+rVV10 single point with band energies, 3 runs (16 atoms, 280 k-points, spin-polarised): from 38 s (bands at 17 k-points) to 48 s (bands at 21 k-points) on 16 vCPUs, summing to 2.2 min.", "r²SCAN+rVV10 single point with density of states (16 atoms, 48 k-points, 384-point k-mesh for the density of states, spin-polarised): 42 s on 16 vCPUs (Intel Xeon).", "r²SCAN+rVV10+SOC single point with density of states (16 atoms, 48 k-points, 384-point k-mesh for the density of states): 76 s on 16 vCPUs (Intel Xeon).", "r²SCAN+rVV10+SOC single point with band energies (16 atoms, 48 k-points, bands at 19 k-points): 81 s on 16 vCPUs (Intel Xeon).", "Together these used 6.2 vCPU-hours."]}}